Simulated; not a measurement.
{"formula": "Mg2Pt3Sn2", "space_group": "R3m", "property": "plasma frequency and Fermi velocity", "method": {"name": "r²SCAN", "program": "The DFT code and BoltzTraP2 26.3.1", "known_error": "In our tests on 28 metals, its plasma frequencies missed the measured ones by 13% in the median and were mostly too high, most of all in the magnets Fe and FeSn, at 1.7 and 2.6 times the measured."}, "notes": ["BoltzTraP2 interpolated the bands from 169 irreducible k-points. The sums over the Fermi surface are at 300 K, without spin–orbit coupling. The plasma frequency is Drude's, unscreened. All electrons are taken to have one mean free path λ, which isn't calculated. Correlations that make electrons heavier are left out."], "structure": {"cell": {"a": 4.511, "c": 22.011}, "sites": [["Mg", "3a", 0, 0, 0], ["Mg", "3a", 0, 0, 0.4924], ["Pt", "3a", 0, 0, 0.1224], ["Pt", "3a", 0, 0, 0.6214], ["Pt", "3a", 0, 0, 0.8707], ["Sn", "3a", 0, 0, 0.2496], ["Sn", "3a", 0, 0, 0.7438]], "relaxed_in": "r²SCAN", "starting_structure": "a calculated one from the Open Quantum Materials Database"}, "values": {"plasma_frequency_eV": 5.24, "rms_fermi_velocity_1e5_m_per_s": 7.31, "resistivity_times_mean_free_path_1e-16_ohm_m2": 14.4, "lowest_plasma_frequency_eV": 4.69, "highest_plasma_frequency_eV": 5.5, "resistivity_times_mean_free_path_along_best_axis_1e-16_ohm_m2": 13.7, "resistivity_times_mean_free_path_along_worst_axis_1e-16_ohm_m2": 16.1}, "ground_state": {"method": "r²SCAN", "program": "dft", "energy_above_hull_meV_per_atom": 42, "magnetic_order": "none"}, "notes_on_the_results": {"notes": ["The plasma frequency is 5.50 eV in the ab plane and 4.69 along c, with a root mean square of 5.24. On their own k-mesh, these sums have 0.36 states per eV and atom at the Fermi level.", "The resistivity times λ is 13.7 × 10⁻¹⁶ Ω m² in the ab plane and 16.1 along c, with a harmonic mean of 14.4."]}, "run_times": {"this_property": ["r²SCAN single point with band energies, 2 runs (7 atoms, 392 k-points): 21 s (bands at 80 k-points) and 24 s (bands at 169 k-points) on 4 vCPUs (AMD EPYC).", "r²SCAN single point with band energies (7 atoms, 392 k-points, bands at 320 k-points): 16 s on 16 vCPUs (AMD EPYC).", "BoltzTraP2, band interpolation and Boltzmann transport, 2 runs (7 atoms, 5 bands): 11 s (80 irreducible k-points) and 18 s (169 irreducible k-points) on 4 vCPUs (Intel Xeon).", "Together these used 9.2 vCPU-minutes."]}}